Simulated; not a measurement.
{"formula": "K2ReBr6", "space_group": "Fm-3m", "property": "lattice thermal conductivity", "of": {"temperature_K": 300}, "method": {"name": "harmonic phonons by finite displacements in r²SCAN+rVV10", "program": "Our DFT code for the forces and phonopy 4.13 for the interpolation, with our own scripts for the force constants and sums", "known_error": "In our tests of r²SCAN, 11 of 136 crystals with a measured structure had an imaginary mode, and in 7 crystals whose lowest mode was at 20i to 73i cm⁻¹, VASP's lay within 9 cm⁻¹ of it."}, "notes": ["Its magnetic state has less symmetry than its space group, as has any distortion that comes with it, which can split modes, and where it makes two kinds of one named point, the softer is listed.", "The values leave out spin–orbit coupling.", "The remaining notes are on the crystal's structure and ground state.", "Without a U, the gap in r²SCAN+rVV10 of a compound with moments on an open d shell can be several times too narrow.", "The magnetic orders were compared without spin–orbit coupling, which is strong on Re, and can change which is lowest.", "r²SCAN+rVV10 can choose the wrong magnetic order, or give one to a crystal that really has none."], "caution": "Some of these results are doubtful; see the notes after them.", "values": {"conductivity_W_per_m_K": null}, "structure": {"cell": {"a": 10.303}, "sites": [["K", "8c", 0.25, 0.25, 0.25], ["Re", "4a", 0, 0, 0], ["Br", "24e", 0.2439, 0, 0]], "relaxed_in": "r²SCAN+rVV10", "starting_structure": "a measured one from the Crystallography Open Database"}, "ground_state": {"method": "r²SCAN+rVV10", "program": "our DFT code", "energy_above_hull_meV_per_atom": 0, "magnetic_order": "antiferromagnetic"}, "notes_on_the_results": {"notes": ["No conductivity was calculated, since the Boltzmann equation needs every phonon to be real.", "There are imaginary modes at 3 of the 4 wavevectors that were calculated. The lowest calculated mode is 27i cm⁻¹ at Γ. It has 100% of its kinetic energy on Br. Br moves furthest. So the crystal would distort at 0 K, unless zero-point motion prevents it. Heat can make such a structure stable, which harmonic phonons can't show."]}, "run_times": {"this_property": ["Our DFT code, r²SCAN+rVV10 single point, 26 runs (spin-polarised): from 11 s (18 atoms, 64 k-points) to 42 s (36 atoms, 32 k-points) on 16 vCPUs (AMD EPYC), summing to 12 min.", "Our DFT code, PBEsol+U single point, 2 runs (18 atoms, spin-polarised): 13 s (36 k-points) and 22 s (72 k-points) on 4 vCPUs (AMD EPYC).", "Our DFT code, PBEsol+U relaxation (18 atoms, 36 k-points, spin-polarised, 5 steps): 18 s on 16 vCPUs (AMD EPYC).", "Our DFT code, PBEsol+U single point with band energies, 2 runs (18 atoms, 72 k-points, spin-polarised): 12 s (bands at 29 k-points) and 15 s (bands at 22 k-points) on 16 vCPUs (AMD EPYC).", "Our DFT code, PBEsol+U DFPT permittivity and Born charges with their ground state (18 atoms, 36 k-points, further k-points of its own for the field's response, spin-polarised): 47 s on 16 vCPUs (AMD EPYC).", "phonopy, phonon spectrum and thermal properties from given force constants (9 atoms): 2 s on 4 vCPUs (Intel Xeon).", "phonopy, phonon density of states from given force constants (9 atoms): 2 s on 4 vCPUs (Intel Xeon).", "Together these used 3.5 vCPU-hours."]}}